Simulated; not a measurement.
{"material": "amorphous La₀.₉Hf₀.₁O₁.₅₅ on InAlAs₂", "family": "amorphous insulators on silicon, germanium and other cubic channels", "design": {"channel": "InAlAs2", "host": "La", "guest": "Hf", "share": 0.1, "nitrogen": 0}, "what": "one periodic stack of amorphous La₀.₉Hf₀.₁O₁.₅₅ and InAlAs₂(001), with two interfaces", "formula": "Al24Hf5In24La44As40O88", "method": "A stack is periodic, with two abrupt interfaces on InAlAs₂(001), and has no native oxide, interlayer, hydrogen or fixed charge. Both of the channel's faces end in Al and In. The insulator has just enough extra anions to take the electrons of the faces' cut bonds. The channel is an unstrained, ordered cell of eight atoms, and not a random alloy. The insulator was melted and quenched between the faces by the learned potential PET-MAD, with every mass set to 25 u, under restraints that keep the channel whole, its back bonds free of anions, the anions apart and the film unpolarised. Then r²SCAN relaxed it for up to about eight steps at one k-point, with the channel's inner planes held, and lined up the two sides by the potentials at their atoms. The insulator's edges are medians over 6 cells of the glass alone, which PET-MAD quenched and r²SCAN relaxed. They are from PBE0 with 1/ε∞ of exact exchange, in one snapshot of PET-MAD's zero-point and 300 K vibrations. The channel's edges are HSE06's at r²SCAN's lattice, with the valence edge raised as spin–orbit coupling raises r²SCAN's. The code is our DFT code, but for the channel's lattice and spin–orbit shift and the glass's ε∞, which are VASP's.", "check_against_measurements": {"summary": "This method failed its check, against internal photoemission from one group on 12 channels and photoemission from seven groups on silicon. Between channels, a change in the insulator's conduction edge over the channel's valence edge was 0.68 eV off (root mean square), where 0.5 was allowed and predicting no change gives 0.70. A change of insulator was 0.69 eV off for electrons, against 0.64, and 0.87 for holes, against 0.92. Without silica, both were about twice as far off as predicting no change. Against internal photoemission, the conduction edges of insulators other than silica lay 0.5 eV too low on silicon, on average, and 0.5 eV too high on germanium. Barriers for holes were 0.7 eV too high on average, and Al₂O₃'s and HfO₂'s on silicon 0.9 to 2.3 eV too high. Nine of the alloy channels weren't compared, SiGe among them. The channel's gap, which the barrier for electrons subtracts, is unchecked, as are the density, the permittivity and the bonds.", "properties": {}}, "caveats": ["The potential feels no long-range field, and it sets where the ions near the interface end up, and so the interface's dipole. Melting eight pairs again in r²SCAN moved their mean barriers by up to 0.7 eV, and the standard errors leave that out.", "A stack has a gap if r²SCAN gives it over 0.3 eV at its one k-point. The others are averaged in, and the mean is unsound if they are the majority.", "By our own rule, a cell is partly crystallised if its cations' strongest Bragg peak is over half a perfect crystal's. Glassy ones have 0.15 to 0.4 of it, and some lie between.", "The hybrid's gaps of these glasses can miss those of real films by about 2 eV either way. Silica's is 9.9 eV against a measured 8.9 (Afanas'ev and Stesmans, 2000)."], "this_stack": {"electron_barrier_ev": 1.758, "hole_barrier_ev": 2.041, "r2scan_gap_at_one_k_point_ev": 2.066}, "mean_of_all_stacks": {"electron_barrier_ev": 1.807, "hole_barrier_ev": 1.991, "percent_with_a_gap": 100.0}, "partly_crystallised": false, "strongest_bragg_peak_of_the_cations": 0.201, "mean_atom_of_the_channel_faces": {"bonds_to_insulator_anions": 2.125, "bonds_to_insulator_cations": 0.0, "bonds_along_the_face": 0.0, "share_with_under_four_bonds": 0.0}, "largest_force_left_ev_angstrom": 0.172, "quench_ps": 13.8, "structure_from_learned_potential": {"lattice_angstrom": [[11.771, 0.0, 0.0], [0.0, 11.771, 0.0], [0.0, 0.0, 33.455]], "sites_fractional": [["Al", 0.9769, 0.0351, 0.4686], ["In", 0.2535, 0.2732, 0.4575], ["Al", 0.0303, 0.521, 0.4424], ["In", 0.2246, 0.7321, 0.4276], ["Al", 0.5326, 0.0208, 0.4419], ["In", 0.7656, 0.2299, 0.4432], ["Al", 0.4768, 0.4809, 0.432], ["In", 0.7945, 0.7992, 0.4338], ["As", 0.1218, 0.3727, 0.4001], ["As", 0.3809, 0.1294, 0.4044], ["As", 0.0971, 0.8851, 0.3983], ["As", 0.3895, 0.6294, 0.3917], ["As", 0.6182, 0.36, 0.3963], ["As", 0.9081, 0.1216, 0.3989], ["As", 0.6215, 0.8842, 0.3943], ["As", 0.8935, 0.6291, 0.3977], ["Al", 0.0063, 0.2546, 0.3531], ["In", 0.249, 0.9995, 0.3555], ["Al", 0.0047, 0.7552, 0.3514], ["In", 0.2463, 0.4944, 0.3511], ["Al", 0.4955, 0.2431, 0.3531], ["In", 0.7614, 0.0117, 0.3514], ["Al", 0.5067, 0.7563, 0.3498], ["In", 0.7491, 0.4996, 0.3535], ["As", 0.1142, 0.125, 0.3079], ["As", 0.3858, 0.375, 0.3079], ["As", 0.1142, 0.625, 0.3079], ["As", 0.3858, 0.875, 0.3079], ["As", 0.6142, 0.125, 0.3079], ["As", 0.8858, 0.375, 0.3079], ["As", 0.6142, 0.625, 0.3079], ["As", 0.8858, 0.875, 0.3079], ["Al", 0.0, 0.0, 0.2639], ["In", 0.25, 0.25, 0.2639], ["Al", 0.0, 0.5, 0.2639], ["In", 0.25, 0.75, 0.2639], ["Al", 0.5, 0.0, 0.2639], ["In", 0.75, 0.25, 0.2639], ["Al", 0.5, 0.5, 0.2639], ["In", 0.75, 0.75, 0.2639], ["As", 0.1142, 0.375, 0.2199], ["As", 0.3858, 0.125, 0.2199], ["As", 0.1142, 0.875, 0.2199], ["As", 0.3858, 0.625, 0.2199], ["As", 0.6142, 0.375, 0.2199], ["As", 0.8858, 0.125, 0.2199], ["As", 0.6142, 0.875, 0.2199], ["As", 0.8858, 0.625, 0.2199], ["Al", 0.0, 0.25, 0.1759], ["In", 0.25, 0.0, 0.1759], ["Al", 0.0, 0.75, 0.1759], ["In", 0.25, 0.5, 0.1759], ["Al", 0.5, 0.25, 0.1759], ["In", 0.75, 0.0, 0.1759], ["Al", 0.5, 0.75, 0.1759], ["In", 0.75, 0.5, 0.1759], ["As", 0.1142, 0.125, 0.1319], ["As", 0.3858, 0.375, 0.1319], ["As", 0.1142, 0.625, 0.1319], ["As", 0.3858, 0.875, 0.1319], ["As", 0.6142, 0.125, 0.1319], ["As", 0.8858, 0.375, 0.1319], ["As", 0.6142, 0.625, 0.1319], ["As", 0.8858, 0.875, 0.1319], ["Al", 0.9994, 0.9988, 0.0887], ["In", 0.2513, 0.2478, 0.0884], ["Al", 0.9972, 0.5027, 0.0889], ["In", 0.2526, 0.7474, 0.0877], ["Al", 0.5044, 0.999, 0.0863], ["In", 0.7462, 0.2525, 0.0862], ["Al", 0.5019, 0.4981, 0.087], ["In", 0.7485, 0.7539, 0.0875], ["As", 0.1056, 0.3737, 0.0463], ["As", 0.3899, 0.1268, 0.0425], ["As", 0.1067, 0.8658, 0.0439], ["As", 0.3956, 0.6296, 0.0423], ["As", 0.6074, 0.3725, 0.0375], ["As", 0.8861, 0.1224, 0.0445], ["As", 0.6236, 0.8803, 0.0395], ["As", 0.8871, 0.6278, 0.0425], ["Al", 0.0132, 0.2324, 0.0008], ["In", 0.2281, 0.0152, 0.0081], ["Al", 0.9778, 0.7642, 0.9953], ["In", 0.2682, 0.4747, 0.0105], ["Al", 0.4645, 0.2618, 0.99], ["In", 0.7845, 0.9811, 0.9956], ["Al", 0.5276, 0.7421, 0.9943], ["In", 0.727, 0.5335, 0.0014], ["La", 0.3813, 0.6761, 0.8468], ["La", 0.4833, 0.3704, 0.7693], ["O", 0.5289, 0.1852, 0.9521], ["O", 0.7447, 0.3258, 0.4977], ["O", 0.5291, 0.8308, 0.6347], ["La", 0.6223, 0.5577, 0.9035], ["La", 0.348, 0.4833, 0.6505], ["La", 0.0486, 0.4323, 0.6204], ["O", 0.3691, 0.2781, 0.6533], ["Hf", 0.9378, 0.5547, 0.8278], ["La", 0.6633, 0.6234, 0.7865], ["O", 0.3589, 0.7794, 0.7022], ["La", 0.2732, 0.5579, 0.5433], ["Hf", 0.9688, 0.3139, 0.5094], ["O", 0.1213, 0.621, 0.463], ["O", 0.4031, 0.6186, 0.9169], ["O", 0.4372, 0.4885, 0.7126], ["O", 0.539, 0.3076, 0.5543], ["O", 0.5837, 0.1999, 0.7457], ["La", 0.0317, 0.4495, 0.7365], ["O", 0.1622, 0.4387, 0.6796], ["O", 0.5004, 0.9417, 0.4857], ["La", 0.5529, 0.8149, 0.7023], ["La", 0.7129, 0.9517, 0.5149], ["La", 0.8532, 0.7064, 0.5888], ["O", 0.1015, 0.6397, 0.5565], ["O", 0.2601, 0.0818, 0.5789], ["O", 0.465, 0.5915, 0.7886], ["La", 0.9783, 0.826, 0.8991], ["O", 0.6358, 0.113, 0.4627], ["La", 0.7232, 0.2768, 0.5742], ["La", 0.7362, 0.272, 0.9487], ["O", 0.917, 0.6197, 0.7678], ["La", 0.0807, 0.7912, 0.5109], ["La", 0.7625, 0.3325, 0.8128], ["O", 0.8822, 0.9177, 0.4726], ["O", 0.8908, 0.8597, 0.9706], ["O", 0.5003, 0.4037, 0.9084], ["O", 0.0379, 0.2457, 0.6476], ["La", 0.8064, 0.069, 0.8757], ["O", 0.9575, 0.3972, 0.801], ["La", 0.2398, 0.9191, 0.7306], ["O", 0.7066, 0.2723, 0.6488], ["O", 0.4428, 0.87, 0.8684], ["O", 0.4957, 0.0805, 0.6155], ["O", 0.8408, 0.8334, 0.6518], ["La", 0.7126, 0.0462, 0.7581], ["Hf", 0.6099, 0.8723, 0.8462], ["O", 0.1269, 0.9736, 0.7928], ["O", 0.1233, 0.1458, 0.9855], ["La", 0.9618, 0.9662, 0.6839], ["O", 0.3565, 0.2825, 0.8146], ["Hf", 0.3353, 0.4521, 0.9168], ["O", 0.2857, 0.7913, 0.7919], ["La", 0.2515, 0.9343, 0.8453], ["O", 0.6181, 0.6461, 0.9715], ["La", 0.299, 0.9893, 0.5116], ["O", 0.2867, 0.7961, 0.4826], ["O", 0.306, 0.6414, 0.6065], ["La", 0.7476, 0.5415, 0.4906], ["O", 0.8726, 0.0874, 0.6342], ["O", 0.7825, 0.4799, 0.944], ["O", 0.034, 0.01, 0.8836], ["O", 0.7713, 0.875, 0.8679], ["O", 0.9958, 0.6258, 0.636], ["La", 0.0633, 0.0295, 0.5826], ["O", 0.8718, 0.1604, 0.7187], ["O", 0.3814, 0.4018, 0.4609], ["O", 0.2279, 0.3204, 0.8999], ["O", 0.9737, 0.7185, 0.8424], ["La", 0.4871, 0.2353, 0.8667], ["O", 0.9756, 0.8587, 0.5668], ["O", 0.8926, 0.943, 0.7523], ["O", 0.7015, 0.8353, 0.5712], ["La", 0.871, 0.6757, 0.6902], ["O", 0.6379, 0.9947, 0.6933], ["La", 0.3661, 0.2425, 0.5818], ["O", 0.769, 0.0788, 0.9448], ["O", 0.5903, 0.6964, 0.8533], ["O", 0.0444, 0.6987, 0.9548], ["La", 0.3142, 0.6269, 0.7467], ["O", 0.2624, 0.9732, 0.9488], ["La", 0.0105, 0.1263, 0.7734], ["La", 0.521, 0.1649, 0.6801], ["La", 0.6937, 0.9735, 0.6215], ["La", 0.0067, 0.4872, 0.9395], ["O", 0.7785, 0.5308, 0.8413], ["La", 0.6632, 0.4752, 0.6812], ["La", 0.0057, 0.8063, 0.7804], ["O", 0.5799, 0.3609, 0.828], ["O", 0.2452, 0.4097, 0.5882], ["La", 0.1449, 0.7474, 0.6156], ["O", 0.619, 0.8718, 0.787], ["O", 0.1317, 0.9438, 0.6378], ["O", 0.9502, 0.2982, 0.96], ["O", 0.3038, 0.5009, 0.8597], ["O", 0.3582, 0.1876, 0.5052], ["O", 0.6767, 0.4475, 0.7566], ["O", 0.601, 0.0416, 0.8641], ["La", 0.4917, 0.7351, 0.4786], ["O", 0.1322, 0.3096, 0.503], ["O", 0.2104, 0.5285, 0.9531], ["La", 0.1648, 0.1368, 0.9172], ["O", 0.0254, 0.4913, 0.8748], ["O", 0.3643, 0.3617, 0.9759], ["O", 0.109, 0.0645, 0.7162], ["O", 0.8902, 0.4114, 0.6797], ["O", 0.0715, 0.8013, 0.7146], ["O", 0.1964, 0.7896, 0.8864], ["La", 0.527, 0.2798, 0.4893], ["La", 0.4581, 0.9934, 0.9277], ["O", 0.6807, 0.6719, 0.7181], ["O", 0.2103, 0.8687, 0.5596], ["La", 0.1902, 0.3787, 0.8285], ["O", 0.7155, 0.0893, 0.562], ["O", 0.9404, 0.4578, 0.4778], ["O", 0.1004, 0.0011, 0.496], ["O", 0.7391, 0.2588, 0.8834], ["O", 0.6997, 0.7505, 0.4848], ["O", 0.746, 0.6131, 0.6406], ["O", 0.1709, 0.5279, 0.7791], ["O", 0.7356, 0.5753, 0.5542], ["O", 0.5647, 0.5431, 0.4671], ["O", 0.4423, 0.8246, 0.9646], ["La", 0.2631, 0.7376, 0.9469], ["Hf", 0.8702, 0.2375, 0.6675], ["O", 0.9188, 0.1569, 0.4925], ["La", 0.5673, 0.6608, 0.5928], ["O", 0.5346, 0.5022, 0.6302], ["La", 0.357, 0.951, 0.6261], ["O", 0.8276, 0.1389, 0.808], ["O", 0.3532, 0.0443, 0.6887], ["O", 0.3336, 0.0899, 0.8831], ["La", 0.1978, 0.2221, 0.6891], ["O", 0.4523, 0.6536, 0.5363], ["O", 0.1236, 0.2803, 0.7514], ["O", 0.93, 0.3343, 0.5659]]}, "structure_after_r2scan": {"lattice_angstrom": [[11.771, 0.0, 0.0], [0.0, 11.771, 0.0], [0.0, 0.0, 33.455]], "sites_fractional": [["Al", 0.9755, 0.0283, 0.466], ["In", 0.245, 0.2692, 0.4577], ["Al", 0.0232, 0.5148, 0.4435], ["In", 0.221, 0.7258, 0.4323], ["Al", 0.5263, 0.0154, 0.4411], ["In", 0.7495, 0.2272, 0.4392], ["Al", 0.4724, 0.4798, 0.4337], ["In", 0.7881, 0.7902, 0.4329], ["As", 0.1203, 0.3731, 0.3997], ["As", 0.3774, 0.1289, 0.403], ["As", 0.1011, 0.8794, 0.3976], ["As", 0.3869, 0.6299, 0.3933], ["As", 0.6126, 0.3624, 0.3953], ["As", 0.9058, 0.1253, 0.3995], ["As", 0.6193, 0.8811, 0.3938], ["As", 0.893, 0.6258, 0.3968], ["Al", 0.0062, 0.2556, 0.3531], ["In", 0.249, 0.997, 0.3556], ["Al", 0.0049, 0.7532, 0.3515], ["In", 0.2464, 0.4953, 0.3519], ["Al", 0.4919, 0.2412, 0.3531], ["In", 0.7603, 0.0101, 0.3521], ["Al", 0.5046, 0.7544, 0.3504], ["In", 0.7492, 0.4993, 0.3537], ["As", 0.1142, 0.125, 0.3079], ["As", 0.3858, 0.375, 0.3079], ["As", 0.1142, 0.625, 0.3079], ["As", 0.3858, 0.875, 0.3079], ["As", 0.6142, 0.125, 0.3079], ["As", 0.8858, 0.375, 0.3079], ["As", 0.6142, 0.625, 0.3079], ["As", 0.8858, 0.875, 0.3079], ["Al", 0.0, 0.0, 0.2639], ["In", 0.25, 0.25, 0.2639], ["Al", 0.0, 0.5, 0.2639], ["In", 0.25, 0.75, 0.2639], ["Al", 0.5, 0.0, 0.2639], ["In", 0.75, 0.25, 0.2639], ["Al", 0.5, 0.5, 0.2639], ["In", 0.75, 0.75, 0.2639], ["As", 0.1142, 0.375, 0.2199], ["As", 0.3858, 0.125, 0.2199], ["As", 0.1142, 0.875, 0.2199], ["As", 0.3858, 0.625, 0.2199], ["As", 0.6142, 0.375, 0.2199], ["As", 0.8858, 0.125, 0.2199], ["As", 0.6142, 0.875, 0.2199], ["As", 0.8858, 0.625, 0.2199], ["Al", 0.0, 0.25, 0.1759], ["In", 0.25, 0.0, 0.1759], ["Al", 0.0, 0.75, 0.1759], ["In", 0.25, 0.5, 0.1759], ["Al", 0.5, 0.25, 0.1759], ["In", 0.75, 0.0, 0.1759], ["Al", 0.5, 0.75, 0.1759], ["In", 0.75, 0.5, 0.1759], ["As", 0.1142, 0.125, 0.1319], ["As", 0.3858, 0.375, 0.1319], ["As", 0.1142, 0.625, 0.1319], ["As", 0.3858, 0.875, 0.1319], ["As", 0.6142, 0.125, 0.1319], ["As", 0.8858, 0.375, 0.1319], ["As", 0.6142, 0.625, 0.1319], ["As", 0.8858, 0.875, 0.1319], ["Al", 0.9988, 0.9988, 0.0883], ["In", 0.2506, 0.2482, 0.0886], ["Al", 0.9949, 0.5045, 0.0888], ["In", 0.2518, 0.7482, 0.0875], ["Al", 0.5035, 0.9996, 0.0859], ["In", 0.7432, 0.2551, 0.086], ["Al", 0.5012, 0.4995, 0.0864], ["In", 0.747, 0.7549, 0.087], ["As", 0.1032, 0.3734, 0.0479], ["As", 0.3896, 0.1292, 0.0428], ["As", 0.1033, 0.8633, 0.0435], ["As", 0.3952, 0.6314, 0.0422], ["As", 0.6057, 0.3755, 0.0365], ["As", 0.883, 0.1233, 0.0454], ["As", 0.6192, 0.8787, 0.0391], ["As", 0.8825, 0.6266, 0.0421], ["Al", 0.0112, 0.2336, 0.0026], ["In", 0.2276, 0.0147, 0.0091], ["Al", 0.9704, 0.7621, 0.9946], ["In", 0.2631, 0.4778, 0.0119], ["Al", 0.4591, 0.2674, 0.9897], ["In", 0.7805, 0.9825, 0.9961], ["Al", 0.5231, 0.7409, 0.9919], ["In", 0.7234, 0.5387, 0.9975], ["La", 0.3769, 0.6853, 0.8487], ["La", 0.47, 0.3902, 0.7729], ["O", 0.524, 0.1882, 0.9527], ["O", 0.7487, 0.3137, 0.4966], ["O", 0.5135, 0.8365, 0.6382], ["La", 0.6296, 0.5314, 0.8926], ["La", 0.3324, 0.4913, 0.6533], ["La", 0.0346, 0.4393, 0.6184], ["O", 0.355, 0.2863, 0.6525], ["Hf", 0.945, 0.5604, 0.8224], ["La", 0.659, 0.6355, 0.7866], ["O", 0.3295, 0.7802, 0.704], ["La", 0.2569, 0.5894, 0.548], ["Hf", 0.9435, 0.2962, 0.5074], ["O", 0.1118, 0.6157, 0.4654], ["O", 0.383, 0.6251, 0.9176], ["O", 0.3707, 0.4797, 0.7212], ["O", 0.5317, 0.3057, 0.555], ["O", 0.5731, 0.2138, 0.7498], ["La", 0.0146, 0.4567, 0.7338], ["O", 0.1417, 0.4432, 0.6772], ["O", 0.4758, 0.9386, 0.4821], ["La", 0.5272, 0.8236, 0.7068], ["La", 0.7494, 0.9444, 0.5198], ["La", 0.8513, 0.7087, 0.5892], ["O", 0.0654, 0.6547, 0.563], ["O", 0.2539, 0.0848, 0.5783], ["O", 0.4507, 0.6116, 0.7863], ["La", 0.9715, 0.8296, 0.899], ["O", 0.6281, 0.1085, 0.4611], ["La", 0.7141, 0.2645, 0.5772], ["La", 0.7321, 0.2727, 0.9505], ["O", 0.8956, 0.6323, 0.7646], ["La", 0.0607, 0.7943, 0.511], ["La", 0.7497, 0.3421, 0.8093], ["O", 0.8937, 0.9011, 0.4669], ["O", 0.8856, 0.8615, 0.9712], ["O", 0.4859, 0.4031, 0.9112], ["O", 0.0199, 0.252, 0.6489], ["La", 0.7977, 0.0768, 0.8757], ["O", 0.9374, 0.3921, 0.796], ["La", 0.2241, 0.9319, 0.733], ["O", 0.6888, 0.2855, 0.6509], ["O", 0.4338, 0.8773, 0.869], ["O", 0.4846, 0.0882, 0.619], ["O", 0.8442, 0.8474, 0.6476], ["La", 0.6989, 0.0523, 0.7594], ["Hf", 0.6028, 0.8776, 0.8475], ["O", 0.1076, 0.9877, 0.7947], ["O", 0.1223, 0.1468, 0.9887], ["La", 0.9491, 0.9856, 0.6831], ["O", 0.3538, 0.2914, 0.8181], ["Hf", 0.3247, 0.4611, 0.9175], ["O", 0.2716, 0.8062, 0.7941], ["La", 0.2366, 0.9456, 0.847], ["O", 0.6149, 0.6482, 0.9687], ["La", 0.2907, 0.9876, 0.5122], ["O", 0.2768, 0.7797, 0.4891], ["O", 0.2838, 0.6569, 0.6117], ["La", 0.7431, 0.5357, 0.4937], ["O", 0.8428, 0.1027, 0.6349], ["O", 0.7806, 0.4759, 0.9419], ["O", 0.0283, 0.0186, 0.8852], ["O", 0.7671, 0.8847, 0.8661], ["O", 0.9838, 0.6292, 0.6421], ["La", 0.0526, 0.0349, 0.5784], ["O", 0.8594, 0.1721, 0.7204], ["O", 0.3779, 0.3938, 0.4598], ["O", 0.1944, 0.3404, 0.9034], ["O", 0.9633, 0.7232, 0.8411], ["La", 0.4872, 0.2438, 0.8678], ["O", 0.9274, 0.8882, 0.5541], ["O", 0.8672, 0.9401, 0.7482], ["O", 0.6884, 0.8295, 0.5735], ["La", 0.8553, 0.7005, 0.6924], ["O", 0.6182, 0.0022, 0.6961], ["La", 0.3534, 0.2519, 0.5816], ["O", 0.7652, 0.0813, 0.9455], ["O", 0.5863, 0.701, 0.8537], ["O", 0.0345, 0.6988, 0.9534], ["La", 0.2831, 0.6387, 0.7515], ["O", 0.2539, 0.9753, 0.9492], ["La", 0.9995, 0.1474, 0.7743], ["La", 0.5081, 0.1756, 0.6826], ["La", 0.6759, 0.9717, 0.6232], ["La", 0.0132, 0.4774, 0.9352], ["O", 0.781, 0.5355, 0.8377], ["La", 0.6671, 0.4827, 0.6817], ["La", 0.9868, 0.82, 0.7804], ["O", 0.5743, 0.4069, 0.8344], ["O", 0.2319, 0.4237, 0.5875], ["La", 0.1265, 0.7572, 0.6257], ["O", 0.6077, 0.8798, 0.7888], ["O", 0.1119, 0.9585, 0.6376], ["O", 0.9509, 0.295, 0.9604], ["O", 0.3005, 0.5036, 0.8589], ["O", 0.3483, 0.1862, 0.5052], ["O", 0.6619, 0.4588, 0.755], ["O", 0.5939, 0.0461, 0.8658], ["La", 0.4916, 0.735, 0.4831], ["O", 0.1062, 0.2817, 0.4972], ["O", 0.2027, 0.5347, 0.956], ["La", 0.1546, 0.146, 0.9201], ["O", 0.0215, 0.4883, 0.8698], ["O", 0.3538, 0.3628, 0.9765], ["O", 0.0957, 0.078, 0.7178], ["O", 0.8723, 0.4196, 0.6806], ["O", 0.0599, 0.8124, 0.714], ["O", 0.1836, 0.7977, 0.8869], ["La", 0.5199, 0.2706, 0.4904], ["La", 0.4492, 0.9998, 0.9281], ["O", 0.6628, 0.6889, 0.7184], ["O", 0.1751, 0.8743, 0.5614], ["La", 0.1786, 0.3844, 0.8301], ["O", 0.698, 0.0825, 0.563], ["O", 0.9313, 0.4496, 0.4772], ["O", 0.1032, 0.9971, 0.491], ["O", 0.7189, 0.2678, 0.884], ["O", 0.7036, 0.7455, 0.486], ["O", 0.7372, 0.6278, 0.641], ["O", 0.1175, 0.5503, 0.7879], ["O", 0.7339, 0.5751, 0.5567], ["O", 0.5592, 0.5396, 0.4697], ["O", 0.4355, 0.8294, 0.9655], ["La", 0.2518, 0.7461, 0.948], ["Hf", 0.8533, 0.2467, 0.6687], ["O", 0.9057, 0.1276, 0.4974], ["La", 0.5643, 0.6681, 0.5972], ["O", 0.5205, 0.5185, 0.639], ["La", 0.345, 0.9618, 0.6282], ["O", 0.8173, 0.1459, 0.8086], ["O", 0.3418, 0.0505, 0.6911], ["O", 0.3255, 0.1049, 0.8855], ["La", 0.1852, 0.2342, 0.6892], ["O", 0.4434, 0.6595, 0.541], ["O", 0.1206, 0.2965, 0.7527], ["O", 0.9189, 0.3229, 0.5644]]}, "definitions": "The barrier for holes is the channel's valence edge less the insulator's, and that for electrons is the insulator's conduction edge less the channel's. By our own rule, the glass's valence edge passes over one filled level for every 20 anions, which in oxides usually puts it 0.2 to 0.7 eV under the highest, and with nitrogen can put it further. Its conduction edge passes over up to as many empty levels that are spread over fewer than ten atoms.", "run_times": ["r²SCAN and HSE06 on the channel's crystal in our DFT code (8 atoms): 322 s on 16 vCPUs (Intel Xeon).", "melt, quench and vibrations of the glass with PET-MAD, 6 runs (92 atoms): 702 to 2,034 s each on 4 vCPUs (AMD EPYC, Intel Xeon).", "r²SCAN relaxation of the glass in our DFT code, 6 runs (92 atoms): 170 to 773 s each on 16 vCPUs (AMD EPYC, Intel Xeon).", "levels of the glass in our DFT code, once with HSE06 and twice with dielectric-dependent PBE0, 6 runs (92 atoms): 469 to 843 s each on 16 vCPUs (AMD EPYC, Intel Xeon).", "melt and quench of the insulator on the channel with PET-MAD, 10 runs (225 atoms): 493 to 1,191 s each on 16 vCPUs (AMD EPYC, Intel Xeon).", "r²SCAN relaxation of the stack in our DFT code, 10 runs (225 atoms): 322 to 785 s each on 16 vCPUs (AMD EPYC, Intel Xeon)."]}